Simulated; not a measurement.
{"formula": "Y2Ni15Cu2", "space_group": "R-3m", "property": "relaxed structure and formation energy", "method": {"name": "r²SCAN", "program": "dft", "known_error": "On magnetic metals in our tests, it missed measured formation enthalpies by 0.08 eV per atom and volumes by 2% on average. Its competing phases and elements may have used any of our builds. Put on one zero, their energies agreed within 0.13 meV per atom in nine of ten, but about one magnetic run in fifty ended in another state."}, "notes": ["A learned potential took the relaxation's first steps, and DFT finished it. No distortion of lower symmetry was looked for, except any that an order of spins or orbitals brings, so the crystal may be unstable against one.", "The hull is built from a list of measured and predicted phases of these elements, in the same method. Most of those were relaxed by a learned potential and then loosely by DFT, which in a few left the potential's cell as it was.", "In our tests the cohesive energies of 22 transition metals missed by 0.4 eV per atom on average, and a compound carries its elements' errors in proportion.", "The states at the Fermi level are averaged over about 0.1 eV.", "A label such as Ni1 counts that element's sites, in the structure's order.", "The formation energy is relative to hcp Y (ferromagnetic in r²SCAN, unlike the real metal; the moments lower that metal by about 40 meV per Y atom), ferromagnetic fcc Ni and fcc Cu.", "Our list of phases has no other structure of this formula, so none was compared.", "r²SCAN can give a metal moments that are too large, or that the real one lacks, and can choose the wrong order."], "structure": {"cell": {"a": 8.244, "c": 11.946}, "sites": [["Y", "6c", 0, 0, 0.3425], ["Ni", "9d", 0.5, 0, 0.5], ["Ni", "18f", 0.2943, 0, 0], ["Ni", "18h", 0.167, 0.833, 0.4879], ["Cu", "6c", 0, 0, 0.0987]], "relaxed_in": "r²SCAN", "before_relaxation": {"source": "a calculated one from the Alexandria database", "space_group": "R-3m", "cell": {"a": 8.319, "c": 12.09}, "sites": [["Y", "6c", 0, 0, 0.3422], ["Ni", "9d", 0.5, 0, 0.5], ["Ni", "18f", 0.2963, 0, 0], ["Ni", "18h", 0.1666, 0.8334, 0.4879], ["Cu", "6c", 0, 0, 0.0988]]}}, "values": {"formation_energy_eV_per_atom": -0.167, "energy_above_hull_meV_per_atom": 17, "cohesive_energy_eV_per_atom": 4.68, "band_gap_eV": 0.0, "states_at_fermi_level_per_eV_per_atom": 1.05, "unenhanced_sommerfeld_coefficient_mJ_per_K2_per_mol_of_atoms": 2.49, "density_g_per_cm3": 8.4, "volume_Å3_per_atom": 12.34, "magnetic_order": "ferromagnetic", "kind_of_order_is_decided_in_this_method": true, "net_moment_μB_per_formula_unit": 6.91, "dimensions_of_bonding": 3, "is_polar": false, "nearest_neighbours_Å": {"Ni–Ni": 2.35, "Cu–Cu": 2.36, "Y–Cu": 2.91}, "neighbours": {"Y": "1 Cu at 2.91 Å and 18 Ni at 2.92 to 3.17 Å", "Ni1": "8 Ni (4 at 2.35 and 4 at 2.38 Å), 2 Cu at 2.51 Å and 2 Y at 3.17 Å [icosahedron]", "Ni2": "8 Ni at 2.35 to 2.51 Å, 2 Cu at 2.70 Å and 2 Y at 2.92 Å [distorted icosahedron]", "Ni3": "8 Ni at 2.38 to 2.51 Å, 1 Cu at 2.56 Å and 3 Y (1 at 2.95, 1 at 3.08 and 1 at 3.13 Å) [distorted icosahedron]", "Cu": "1 Cu at 2.36 Å, 12 Ni (3 at 2.51, 3 at 2.56 and 6 at 2.70 Å) and 1 Y at 2.91 Å"}, "shortest_distances_of_other_pairs_Å": {"Y–Y": 3.76}, "lowest_mixture_of_other_formulas": [{"formula": "YNi5", "space_group": "P6/mmm", "share_of_atoms": 0.632, "formation_energy_eV_per_atom": -0.292, "structure_is_from": "the Materials Project"}, {"formula": "Ni", "share_of_atoms": 0.263}, {"formula": "Cu", "share_of_atoms": 0.105}], "energy_above_that_mixture_meV_per_atom": 17}, "notes_on_the_results": {"notes": ["The relaxed crystal is itself among the listed phases, one from Alexandria."]}, "run_times": {"relaxation_and_ground_state": ["The learned potential PET-OMat, first guess at the structure, which DFT may not use (19 atoms): 9 s on 4 vCPUs (Intel Xeon).", "r²SCAN single point, 2 runs (19 atoms, spin-polarised): 20 s (50 k-points) and 83 s (500 k-points) on 4 vCPUs (Intel Xeon 6975P-C).", "r²SCAN relaxation (19 atoms, 175 k-points, spin-polarised, 5 steps): 50 s on 4 vCPUs (AMD EPYC 9R45).", "r²SCAN single point, 8 runs (light settings): from 31 s (19 atoms, 200 k-points, spin-polarised) to 8.6 min (38 atoms, 100 k-points, spin-polarised) on 4 vCPUs, summing to 20 min.", "r²SCAN single point (19 atoms, 200 k-points, spin-polarised, light settings): 19 s on 16 vCPUs (Intel Xeon 6975P-C).", "r²SCAN single point (38 atoms, 100 k-points, spin-polarised, light settings): 4 s on one H100 GPU.", "r²SCAN single point, 2 runs (38 atoms, 100 k-points, spin-polarised, light settings): 12 to 14 min each on 16 vCPUs.", "r²SCAN relaxation, 3 runs (38 atoms, spin-polarised): from 6 s (98 k-points, 4 steps) to 7 s (108 k-points, 5 steps) on one H100 GPU, summing to 20 s.", "r²SCAN single point with band energies (19 atoms, 500 k-points, bands at 110 k-points, spin-polarised): 2.0 min on 4 vCPUs (AMD EPYC 9R45).", "Together these used 8.6 vCPU-hours and 24 s of an H100."]}}